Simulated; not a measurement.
{"material": "amorphous Zn₇₀Zr₃₀ oxide", "family": "amorphous oxide semiconductors", "design": {"base": "Zn", "second": "Zr", "second_percent": 30, "third": null, "third_percent": 0, "fourth": null, "fourth_percent": 0}, "nominal_atomic_percent": {"O": 56.52, "Zn": 30.43, "Zr": 13.04}, "method": "One cell of this glass, which learned potentials quenched from the melt and DFT then relaxed. One cell's values scatter about the glass's. Springs kept the hot anions from pairing. So fast a quench leaves more disorder than a real glass has, and the composition may really crystallise or unmix. VASP then calculated the cells in r²SCAN+rVV10 at one k-point, without spin. A cell counts as relaxed if no force is over 0.15 eV/Å. A learned potential proposes how the ions follow a strain or a field, and directions in which it slides are pinned. That can leave one cell's modulus a fifth too high. The moduli are Voigt's averages, an upper bound. Neighbours are counted within 1.32 times the cation's usual distance to its three nearest anions, and their means are over the cations. The mean bond length averages each kind of bond's median. The formation energy is from the elements' crystals and molecules, whose runs had their own cutoff and k-meshes, with no correction. The electrons' responses are plain r²SCAN's. ε∞ is from our DFT code, by perturbation theory on a 3×3×3 mesh, with the cells as VASP had relaxed them. The ions' part of κ is VASP's, with Born charges from a finite field at one k-point. The spectrum is VASP's, of independent electrons on a 3×3×3 mesh, with the empty bands raised by HSE06's shift. Tauc's line is fitted where α is 30,000 to 200,000 per cm, and no gap is given where it ends well below the cells' lowest transitions. The index is at 633 nm, from our DFT code's ε∞, with that spectrum's dispersion.", "check_against_measurements": {"summary": "Against measurements on dense films and bulk glasses of oxides and oxynitrides, this method's mean error, and its root-mean-square error in a change, were: density 1% low and 5% (45 cases); Young's modulus 18% low and 21% (29 cases); index 1% high and 3% (34 cases); dielectric constant κ 3% low and 37% (76 cases); Tauc gap 13% low and 23% (31 cases, and 1 with no value). Over amorphous materials of all sorts, they were 1% high and 2% for 50 bond lengths, and 1% high and 13% for 53 coordination numbers. No formation energy or thermal conductivity was compared. Those cases had ε∞ from VASP's finite field at one k-point, so the index and κ with our DFT code's ε∞ haven't been compared with measurements.", "properties": {"density": {"bar": "met", "least_change_taken_as_resolved": "12%"}, "Young's modulus": {"bar": "missed, with an error in a change of 21% (23% among films), against a bar of 11% and 64% for predicting no change", "least_change_taken_as_resolved": "26%"}, "refractive index": {"bar": "missed, with an error in a change of 4.1% among films, against a bar of 3.5% and 19% for predicting no change", "least_change_taken_as_resolved": "7%"}, "dielectric constant κ": {"bar": "missed, with an error in a change of 37% (45% among films), against a bar of 15% and 90% for predicting no change", "least_change_taken_as_resolved": "57%"}, "mean bond length": {"bar": "missed, with an error in a change of 2.7% among films, against a bar of 2% and 22% for predicting no change", "least_change_taken_as_resolved": "4%"}, "mean coordination number": {"bar": "missed, with an error in a change of 13% (15% among films), against a bar of 10% and 69% for predicting no change", "least_change_taken_as_resolved": "17%"}}}, "known_limit": "In the comparison with measurements, five of nine films with much La or Zr had a calculated κ of 1.6 to 1.8 times the measured one, though two of LaLuO₃ had a third too little. So a rise in κ that comes from adding either may not be real.", "atoms_in_the_cell": {"O": 56, "Zn": 30, "Zr": 13}, "density_g_per_cm3": 5.609, "youngs_modulus_gpa": 122.618, "mean_coordination": 4.86, "mean_bond_length_angstrom": 2.04, "formation_energy_ev_per_atom": -2.358, "static_dielectric_constant": 20.731, "refractive_index": 2.117, "bulk_modulus_gpa": 124.357, "shear_modulus_gpa": 45.902, "electronic_dielectric_constant": 4.327, "hse06_gap_between_levels_at_gamma_ev": 3.882, "failures": [], "structure_from_the_learned_potential": {"cubic_cell_side_angstrom": 10.648, "positions_angstrom": {"O": [[4.958, 5.992, 3.661], [10.031, 6.708, 7.634], [3.846, 8.955, 3.569], [8.376, 7.957, 9.844], [2.721, 3.098, 6.713], [5.793, 8.626, 0.069], [0.309, 9.338, 0.294], [5.089, 4.527, 6.077], [6.892, 8.02, 2.813], [7.709, 5.142, 3.06], [5.048, 0.577, 2.343], [0.649, 0.214, 3.185], [5.686, 7.084, 8.419], [6.711, 5.929, 0.441], [1.504, 8.557, 2.439], [2.339, 5.982, 4.315], [4.261, 7.614, 6.008], [2.326, 5.996, 7.512], [7.358, 2.4, 1.873], [10.371, 3.686, 7.436], [4.78, 3.95, 1.418], [1.792, 3.94, 9.512], [5.104, 1.591, 7.141], [8.136, 4.241, 5.518], [7.366, 2.622, 9.836], [3.396, 3.496, 3.876], [6.284, 9.964, 4.813], [9.454, 9.513, 6.51], [0.846, 6.734, 10.155], [0.182, 3.265, 4.254], [0.587, 1.186, 6.125], [6.85, 10.133, 7.818], [9.437, 0.589, 9.495], [10.438, 2.342, 0.916], [1.292, 4.961, 2.125], [3.135, 0.976, 4.682], [9.665, 4.838, 10.065], [9.306, 8.929, 3.971], [3.459, 6.665, 1.131], [6.039, 2.468, 4.275], [1.623, 8.667, 5.75], [8.65, 1.218, 4.452], [4.782, 4.667, 9.251], [3.414, 7.892, 9.492], [7.716, 5.114, 8.055], [7.294, 7.192, 5.363], [1.879, 1.271, 9.149], [3.084, 9.917, 0.784], [8.229, 1.911, 7.258], [5.032, 1.211, 9.932], [3.594, 10.036, 7.308], [9.569, 7.278, 1.835], [1.149, 8.92, 8.41], [8.467, 10.625, 1.758], [2.397, 1.803, 1.81], [10.029, 6.392, 4.879]], "Zn": [[7.865, 9.108, 5.551], [0.553, 2.196, 2.651], [8.802, 0.093, 7.782], [10.584, 5.692, 0.98], [6.469, 4.574, 4.494], [2.248, 7.881, 4.112], [8.12, 6.004, 9.707], [3.22, 4.295, 8.223], [1.807, 2.534, 4.963], [5.366, 10.301, 6.494], [10.153, 10.589, 4.911], [10.181, 8.078, 9.222], [10.558, 7.892, 6.174], [0.555, 5.179, 3.971], [5.373, 3.109, 10.301], [6.762, 8.616, 8.908], [6.776, 4.327, 1.638], [3.583, 5.756, 5.766], [8.573, 5.921, 6.475], [1.127, 2.342, 7.726], [6.564, 1.392, 8.447], [0.614, 10.526, 9.418], [1.661, 2.478, 0.113], [5.003, 10.324, 0.528], [7.413, 7.914, 0.97], [2.128, 10.553, 6.024], [3.686, 0.819, 8.63], [8.594, 3.461, 8.534], [4.227, 2.353, 2.379], [5.898, 5.341, 7.627]], "Zr": [[5.427, 7.911, 4.256], [10.145, 9.333, 2.167], [4.953, 6.646, 10.25], [2.757, 10.48, 2.701], [2.846, 8.069, 7.554], [4.453, 2.582, 5.551], [8.495, 6.878, 3.574], [6.973, 0.951, 3.258], [0.503, 5.275, 8.664], [8.7, 1.58, 0.464], [2.095, 8.147, 0.392], [9.268, 2.715, 5.712], [3.341, 5.176, 2.599]]}}, "structure_relaxed_by_dft": {"cubic_cell_side_angstrom": 10.618, "positions_angstrom": {"O": [[4.963, 5.928, 3.627], [9.99, 6.693, 7.634], [3.851, 8.913, 3.51], [8.319, 7.957, 9.778], [2.708, 3.079, 6.697], [5.754, 8.577, 0.059], [0.262, 9.296, 0.277], [5.057, 4.507, 6.063], [6.88, 7.989, 2.782], [7.745, 5.122, 3.02], [5.037, 0.54, 2.349], [0.64, 0.254, 3.172], [5.453, 7.123, 8.32], [6.687, 5.918, 0.417], [1.482, 8.55, 2.455], [2.324, 5.965, 4.275], [4.229, 7.556, 5.92], [2.331, 5.961, 7.489], [7.341, 2.4, 1.862], [10.345, 3.705, 7.391], [4.765, 3.938, 1.42], [1.796, 3.933, 9.494], [5.098, 1.594, 7.143], [8.05, 4.249, 5.498], [7.342, 2.639, 9.817], [3.356, 3.471, 3.898], [6.263, 9.932, 4.779], [9.454, 9.492, 6.491], [0.815, 6.685, 10.154], [0.165, 3.263, 4.271], [0.603, 1.169, 6.119], [6.859, 10.097, 7.775], [9.451, 0.627, 9.464], [10.438, 2.35, 0.911], [1.258, 4.864, 2.12], [3.148, 0.942, 4.69], [9.618, 4.776, 10.009], [9.251, 8.927, 3.948], [3.425, 6.619, 1.141], [5.986, 2.462, 4.209], [1.67, 8.626, 5.775], [8.602, 1.217, 4.464], [4.771, 4.656, 9.243], [3.377, 7.862, 9.531], [7.659, 5.146, 8.027], [7.271, 7.192, 5.339], [1.893, 1.272, 9.115], [3.038, 9.902, 0.774], [8.215, 1.922, 7.255], [5.044, 1.2, 9.92], [3.64, 9.985, 7.316], [9.541, 7.267, 1.813], [1.193, 8.854, 8.407], [8.423, 10.608, 1.74], [2.433, 1.813, 1.816], [10.006, 6.401, 4.884]], "Zn": [[7.849, 9.106, 5.55], [0.601, 2.283, 2.637], [8.814, 0.098, 7.767], [10.526, 5.608, 0.975], [6.418, 4.568, 4.421], [2.261, 7.867, 4.122], [8.118, 5.998, 9.685], [3.236, 4.236, 8.206], [1.787, 2.493, 4.969], [5.377, 10.308, 6.454], [10.136, 10.574, 4.896], [10.143, 8.072, 9.201], [10.577, 7.882, 6.209], [0.543, 5.167, 3.98], [5.37, 3.1, 10.293], [6.673, 8.564, 8.84], [6.789, 4.321, 1.606], [3.532, 5.689, 5.739], [8.534, 5.935, 6.453], [1.095, 2.334, 7.715], [6.568, 1.384, 8.437], [0.652, 10.483, 9.382], [1.697, 2.463, 0.117], [4.969, 10.273, 0.533], [7.406, 7.914, 0.946], [2.143, 10.504, 6.061], [3.699, 0.827, 8.612], [8.561, 3.497, 8.518], [4.282, 2.342, 2.416], [5.847, 5.368, 7.592]], "Zr": [[5.412, 7.871, 4.218], [10.117, 9.331, 2.17], [4.899, 6.609, 10.251], [2.747, 10.467, 2.706], [2.963, 8.018, 7.558], [4.449, 2.574, 5.54], [8.487, 6.866, 3.557], [6.967, 0.908, 3.225], [0.533, 5.274, 8.618], [8.691, 1.609, 0.457], [2.049, 8.122, 0.41], [9.208, 2.745, 5.69], [3.312, 5.122, 2.585]]}}, "run_times": ["r²SCAN response to a field in our DFT code, 4 runs (99 to 101 atoms): 26 to 28 s each on one H100."]}